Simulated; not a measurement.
{"formula": "CoPt6In", "space_group": "P4/mmm", "property": "relaxed structure and formation energy", "method": {"name": "r²SCAN", "program": "our DFT code", "known_error": "On magnetic metals in our tests, it missed measured formation enthalpies by 0.08 eV per atom and volumes by 2% on average. Its competing phases and elements may have used any of our builds. Put on one zero, their energies agreed within 0.13 meV per atom in nine of ten, but about one magnetic run in fifty ended in another state."}, "notes": ["A learned potential took the relaxation's first steps, and DFT finished it. No distortion of lower symmetry was looked for, except any that an order of spins or orbitals brings, so the crystal may be unstable against one.", "The values with spin–orbit coupling rest on a further run, with no atom moved and the spins started along c. All the others leave it out. In our tests on six compounds, our DFT code and VASP differed by 0.01 eV per atom on average in the coupling's effect on the formation energy.", "The hull is built from a list of measured and predicted phases of these elements, in the same method. Most of those were relaxed by a learned potential and then loosely by DFT, which in a few left the potential's cell as it was.", "In our tests the cohesive energies of 22 transition metals missed by 0.4 eV per atom on average, and a compound carries its elements' errors in proportion.", "The states at the Fermi level are averaged over about 0.1 eV.", "A label such as Pt1 counts that element's sites, in the structure's order.", "Our list of phases has no other structure of this formula, so none was compared.", "r²SCAN puts the magnetic metals Cr, Fe and Co too low in energy beside many of their compounds, so one that has been made can seem unstable, most of all where that element is among its competing phases. In our tests, the formation energies of CoSb, Co₂P, Zr₂Co, HfCo₂, FeGe, FeSi and Cr₃Si lay about 0.1 to 0.2 eV per atom above measured ones, but those of Pt's alloys with Cr or Fe (CrPt₃, FePt, FePt₃ and Fe₃Pt) lay about as far below.", "r²SCAN can give a metal moments that are too large, or that the real one lacks, and can choose the wrong order."], "values": {"formation_energy_eV_per_atom": -0.269, "energy_above_hull_meV_per_atom": 13, "cohesive_energy_eV_per_atom": 5.42, "band_gap_eV": 0.0, "states_at_fermi_level_per_eV_per_atom": 0.77, "unenhanced_sommerfeld_coefficient_mJ_per_K2_per_mol_of_atoms": 1.82, "density_g_per_cm3": 18.17, "volume_Å3_per_atom": 15.36, "magnetic_order": "ferromagnetic", "kind_of_order_is_decided_in_this_method": true, "net_moment_μB_per_formula_unit": 3.58, "formation_energy_with_spin_orbit_eV_per_atom": -0.246, "band_gap_with_spin_orbit_eV": 0.0, "states_at_fermi_level_with_spin_orbit_per_eV_per_atom": 0.83, "dimensions_of_bonding": 3, "is_polar": false, "nearest_neighbours_Å": {"Co–Pt": 2.73, "Pt–Pt": 2.73, "Pt–In": 2.78}, "neighbours": {"Co": "12 Pt (8 at 2.73 and 4 at 2.78 Å) [cuboctahedron]", "Pt1": "8 Pt at 2.73 Å and 4 Co at 2.78 Å [cuboctahedron]", "Pt2": "4 In at 2.78 Å and 8 Pt at 2.86 Å [cuboctahedron]", "Pt3": "2 Co at 2.73 Å, 8 Pt (2 at 2.73, 4 at 2.78 and 2 at 2.86 Å) and 2 In at 2.86 Å [cuboctahedron]", "In": "12 Pt (4 at 2.78 and 8 at 2.86 Å) [cuboctahedron]"}, "shortest_distances_of_other_pairs_Å": {"Co–Co": 3.94, "In–In": 3.94, "Co–In": 3.96}, "lowest_mixture_of_other_formulas": [{"formula": "Pt3In", "space_group": "Pm-3m", "share_of_atoms": 0.5, "formation_energy_eV_per_atom": -0.433, "structure_is_from": "the Materials Project"}, {"formula": "Co2Pt7", "space_group": "Fmmm", "share_of_atoms": 0.375, "formation_energy_eV_per_atom": -0.123, "structure_is_by_analogy": true}, {"formula": "CoPt2", "space_group": "I4/mmm", "share_of_atoms": 0.125, "formation_energy_eV_per_atom": -0.152, "structure_is_from": "Alexandria"}], "energy_above_that_mixture_meV_per_atom": 13}, "structure": {"cell": {"a": 3.938, "c": 7.923}, "sites": [["Co", "1a", 0, 0, 0], ["Pt", "1c", 0.5, 0.5, 0], ["Pt", "1d", 0.5, 0.5, 0.5], ["Pt", "4i", 0, 0.5, 0.2378], ["In", "1b", 0, 0, 0.5]], "relaxed_in": "r²SCAN", "before_relaxation": {"source": "a calculated one from the Alexandria database", "space_group": "P4/mmm", "cell": {"a": 3.969, "c": 7.959}, "sites": [["Co", "1a", 0, 0, 0], ["Pt", "1c", 0.5, 0.5, 0], ["Pt", "1d", 0.5, 0.5, 0.5], ["Pt", "4i", 0, 0.5, 0.2367], ["In", "1b", 0, 0, 0.5]]}}, "notes_on_the_results": {"notes": ["The formation energy is relative to ferromagnetic fcc Co (lower in r²SCAN than its usual form), fcc Pt and tetragonal In."]}, "run_times": {"relaxation_and_ground_state": ["The learned potential PET-OMat, first guess at the structure, which DFT may not use (8 atoms): 12 s on 4 vCPUs (AMD EPYC).", "Our DFT code, r²SCAN single point, 12 runs: from 8 s (8 atoms, 64 k-points, spin-polarised) to 49 s (16 atoms, 150 k-points, spin-polarised, light settings) on 4 vCPUs, summing to 3.5 min.", "Our DFT code, r²SCAN single point, 5 runs (spin-polarised): from 22 s (16 atoms, 150 k-points, light settings) to 89 s (32 atoms, 200 k-points) on 16 vCPUs (Intel Xeon), summing to 3.4 min.", "Our DFT code, r²SCAN relaxation, 5 runs (spin-polarised, 4 steps): from 15 s (8 atoms, 294 k-points) to 2.5 min (32 atoms, 200 k-points) on 16 vCPUs (Intel Xeon), summing to 4.1 min.", "Our DFT code, r²SCAN single point (16 atoms, 392 k-points, spin-polarised): 6.9 min on 16 vCPUs (Intel Xeon).", "Our DFT code, r²SCAN single point with band energies (8 atoms, 800 k-points, bands at 186 k-points, spin-polarised): 31 s on 16 vCPUs (Intel Xeon).", "Our DFT code, r²SCAN single point with density of states (8 atoms, 144 k-points, 1,152-point k-mesh for the density of states, spin-polarised): 9 s on 16 vCPUs (AMD EPYC).", "Our DFT code, r²SCAN+SOC single point with density of states (8 atoms, 144 k-points, 1,152-point k-mesh for the density of states): 19 s on 16 vCPUs (AMD EPYC).", "Together these used 4.3 vCPU-hours."]}}